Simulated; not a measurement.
{"formula": "SrAuSi3", "space_group": "I4mm", "property": "sound speeds, the Debye temperature, and rough estimates of the thermal conductivity", "method": {"name": "Christoffel's equation for sound, starting from the crystal as relaxed in r²SCAN+rVV10", "program": "dft", "run_in": "r²SCAN+rVV10", "by_quantity": ["Debye temperature, longitudinal speed of sound, transverse speed of sound: r²SCAN+rVV10, from the elastic constants"], "in_general": "The elastic constants, from strained cells in the ground state's own method, give the speeds and the Debye temperature. Cahill's model gives the conductivity of a glass, and Slack's formula a rough one for the crystal, with no scattering calculated and the anharmonicity guessed from Poisson's ratio. In our test on 51 measured crystals, with r²SCAN's elastic constants, Slack's was typically off by a factor of 2.6, either way. The ground state's own program gives the stresses. Our own scripts fit the elastic constants to them, and apply the published formulas."}, "structure": {"cell": {"a": 4.406, "c": 9.901}, "sites": [["Sr", "2a", 0, 0, 0], ["Au", "2a", 0, 0, 0.366], ["Si", "2a", 0, 0, 0.6192], ["Si", "4b", 0, 0.5, 0.2431]], "relaxed_in": "r²SCAN+rVV10", "starting_structure": "a calculated one from the Materials Project"}, "values": {"longitudinal_sound_speed_of_a_polycrystal_in_km/s": 4.96, "shear_sound_speed_of_a_polycrystal_in_km/s": 2.74, "Debye_mean_of_the_sound_speeds_in_km/s": 3.04, "highest_sound_speed_in_any_direction_in_km/s": 5.18, "lowest_sound_speed_in_any_direction_in_km/s": 2.37, "acoustic_impedance_of_a_polycrystal_in_MRayl": 31.6, "Debye_temperature_from_the_elastic_constants_in_K": 338, "least_lattice_thermal_conductivity_at_300_K_by_Cahill's_model_in_W/(m_K)": 0.74, "lattice_thermal_conductivity_at_300_K_by_Slack's_formula_in_W/(m_K)": null}, "notes_on_the_results": {"notes": ["Sound, from the elastic constants by the DFT code's r²SCAN+rVV10: in a polycrystal 4.96 km/s lengthwise and 2.74 in shear, from a bulk modulus of 92.8 GPa, a shear modulus of 47.9 GPa and a density of 6.37 g/cm³. Its acoustic impedance is 31.6 MRayl.", "The three waves' speeds in km/s are 4.71, 3.14 and 2.52 along a; 4.94, 3.14 and 3.14 along c. Over all directions they range from 2.37 to 5.18.", "Debye temperature: 338 K, from a mean speed of 3.04 km/s, which is over the single crystal's directions and weights the slowest waves most.", "Cahill's model gives 0.74 W/(m K) at 300 K for the conductivity that its lattice would have as a glass, which is roughly the least that it could have.", "In r²SCAN+rVV10 it is a metal, whose electrons carry and scatter heat, so Slack's estimate is left out."]}, "run_times": {"this_calculation": ["r²SCAN+rVV10 relaxation in a fixed cell for the elastic constants, 4 runs (5 atoms, 15×15×15 k-mesh): from 38 s to 1.8 min (both of those: 4 steps) on 16 vCPUs, summing to 5.3 min."]}}